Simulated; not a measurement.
{"formula": "KNaSmTaO5", "space_group": "P4/nmm", "property": "point defect", "of": {"defect": "K vacancy"}, "method": {"name": "HSE06 supercell at one k-point, with the atoms held where r²SCAN left them after a search in PBEsol, and corrected for its size", "program": "VASP 6.6.1, with our DFT code for the band gap and the permittivities, and pydefect 0.10.1 for the correction", "known_error": "This sort of defect wasn't checked systematically, but donors' levels deeper than 0.1 eV were 0.3 eV from measured ones on average, and anion vacancies' 0.5 eV; it binds localised holes less deeply than our study in r²SCAN, by up to 2 eV in the widest gaps."}, "notes": ["Charges from +1 to −1 were calculated, in a supercell of 72 atoms whose images lie 11.4 Å apart. There, at one mean-value k-point, away from Γ, VASP relaxed five defect structures with PBEsol, and then, with r²SCAN, the best at each charge that the defect held. A relaxation stops, often at its first step in the second functional, once it is predicted to gain under 4 meV more in the first or 8 meV in the second, and that gain is counted. One that runs out of steps may have up to 50 meV left. The size correction (after Kumagai and Oba) uses a static permittivity of 12.2 to 12.8 by axis.", "In such a compound of Ta, HSE06's gap may be too wide as well as too narrow, and the levels' depths err with it.", "The remaining notes are on the crystal's structure and ground state.", "Sm is calculated as trivalent, with its 4f electrons held in the core, so their moment and levels are left out. Its PAW file is pslibrary's, regenerated with an added f projector that was set by agreement with VASP.", "Sm's empty 4f level may really lie below the conduction band, and narrow the gap.", "The gap in r²SCAN is usually too narrow, unless a real 4f level lies inside it.", "The ground state's values with spin–orbit coupling are our DFT code's without it, plus the changes that VASP finds in r²SCAN, since our DFT code can't add it with our PAW files that hold 4f electrons in the core."], "caution": "Some of these results are doubtful; see the notes after them.", "structure": {"origin_choice": 2, "cell": {"a": 5.691, "c": 8.226}, "sites": [["K", "2a", 0.75, 0.25, 0], ["Na", "2c", 0.25, 0.25, 0.2411], ["Sm", "2b", 0.75, 0.25, 0.5], ["Ta", "2c", 0.25, 0.25, 0.7407], ["O", "2c", 0.25, 0.25, 0.9649], ["O", "8j", 0.0187, 0.0187, 0.6693]], "relaxed_in": "r²SCAN", "starting_structure": "a calculated one from the Materials Project"}, "values": {"host_band_gap_eV": 5.08, "stable_charges": [0, -1], "further_charges_may_be_stable": true, "transition_levels": [{"charges": "0/-1", "above_valence_band_eV": 0.68, "below_conduction_band_eV": 4.39}]}, "ground_state": {"method": "r²SCAN", "program": "our DFT code", "energy_above_hull_meV_per_atom": 0, "magnetic_order_without_4f_moments": "none"}, "notes_on_the_results": {"notes": ["VASP then ran HSE06 on two of the defect's structures and on the perfect cell, with the atoms held. Those are the states that were stable in r²SCAN or might become so, and the hybrid hasn't tested any other charge. The valence-band top is the perfect cell's highest level, moved by r²SCAN's step from its k-point to the true top, and the gap of 5.1 eV is HSE06's by our DFT code. These values leave out spin–orbit coupling, which hardly changes the ground state's gap. The 4f electrons of Sm are held in the core, so any band edge, level or trapping that they would bring is left out.", "As the Fermi level rises through the gap, the defect's charge goes from 0 to −1. (0/−1) lies 0.68 eV above the valence-band top and 4.39 eV below the conduction-band bottom. No positive state was found to be stable in the gap (but no starting structure put a second hole into the first one's distortion).", "Counting from the valence-band top, the study from r²SCAN's energies, in the same gap, has (0/−1) at 1.14 eV. That study's energy at a charge of 0 isn't plain r²SCAN's, whose self-interaction tends to spread a carrier. The trapped hole's energy is taken from its orbital, as calculated in the same structure without that carrier.", "At a charge of −1, its 12 nearest O (at first 2.86 to 3.39 Å away) move about 0.05 Å outwards, and its 4 nearest Na (at first 3.47 Å away) move about 0.1 Å inwards. At a charge of 0, with one unpaired electron and 89% of the atoms' spin on two O, its 12 nearest O (at first 2.86 to 3.39 Å away) move by up to 0.2 Å outwards and 0.1 Å inwards, and its 4 nearest Na (at first 3.47 Å away) move about 0.1 Å inwards.", "With self-interaction taken out, the study in r²SCAN traps a hole 1.14 eV from the valence-band top, at a charge of 0. Methods can differ by half an eV or more on such a carrier, even on one structure.", "The study in r²SCAN has these doubts, which the hybrid hasn't tested. With the Fermi level at the valence-band top, Na on K's site and a distant vacancy of Na together cost 1.7 eV less, so there this vacancy may turn into such a pair."]}, "run_times": {"this_property": ["Our DFT code, r²SCAN single point (18 atoms, 36 k-points): 11 s on 4 vCPUs (Intel Xeon).", "Our DFT code, HSE06 single point (18 atoms, 32 k-points): 41 s on 16 vCPUs (Intel Xeon).", "Our DFT code, r²SCAN single point with band energies (18 atoms, 64 k-points, bands at 4 k-points): 17 s on 4 vCPUs (Intel Xeon).", "Our DFT code, r²SCAN DFPT Γ-point phonons, permittivity and Born charges with their ground state (18 atoms, 36 k-points): 3.5 min on 16 vCPUs (AMD EPYC).", "pydefect, finite-size charge corrections, 12 runs: 2 to 3 s each on 4 vCPUs, summing to 26 s.", "Its runs, timed or not, include those on the perfect crystal, and the semilocal search for the defect's structures."]}}